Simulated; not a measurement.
{"formula": "Mn2HfTaO8", "space_group": "Cmmm", "property": "magnetic moments under pressure", "method": {"name": "r²SCAN+U (U = 1.7 eV on Mn), from cells of slightly less and more volume with the shape and atoms relaxed, at 0 K", "program": "dft", "known_error": "In our tests of r²SCAN on three strongly magnetic metals, the net moment's fall with pressure was within 12% of the measured one in two of them, but three times too small in YFe₂, and in 29 crystals whose d ln m/d ln V was 1 or more, another meta-GGA found no magnetic order in half, and typically differed by a factor of two in the rest."}, "notes": ["The values leave out spin–orbit coupling.", "The remaining notes are on the crystal's structure and ground state.", "r²SCAN+U can choose the wrong magnetic order, or give one to a crystal that really has none."], "caution": "The crystal's structure or ground state is in some doubt; see the notes after the results.", "structure": {"cell": {"a": 6.535, "b": 6.656, "c": 6.093}, "sites": [["Mn", "4k", 0, 0, 0.2502], ["Hf", "2b", 0.5, 0, 0], ["Ta", "2c", 0.5, 0, 0.5], ["O", "4g", 0.1827, 0, 0], ["O", "4h", 0.1909, 0, 0.5], ["O", "8n", 0, 0.3025, 0.26]], "relaxed_in": "r²SCAN+U (U = 1.7 eV on Mn)", "starting_structure": "a calculated one from the Alexandria database"}, "values": {"log_moment_slope_with_log_volume": 0.6, "hydrostatic_bulk_modulus_GPa": 200}, "ground_state": {"method": "r²SCAN+U", "program": "dft", "energy_above_hull_meV_per_atom": 71, "magnetic_order": "antiferromagnetic"}, "notes_on_the_results": {"notes": ["With 2% less and more volume (steps of 0.02 in ln V), and the shape and atoms relaxed, in the same magnetic order, the pressure changes by +4.22 and −3.78 GPa, which is a bulk modulus of 200 GPa. Each 1% of volume changes a by 0.33%, b by 0.46% and c by 0.20%.", "The integral of the spin density's size, which is 0.64 μB per atom, changes by −1.18% when squeezed and by +1.22% when stretched, so d ln m/d ln V is 0.60.", "The remaining notes are on the crystal's structure and ground state.", "The ground state's Fermi level lies about 0.7 eV above a gap of about 0.5 eV, with 2 electrons between them for every 24 atoms.", "The crystal comes out as a metal with its U, which suits insulators: a U favours moments, and an order of charges or orbitals that would open a gap can be missed."]}, "run_times": {"this_property": ["r²SCAN+U relaxation in a fixed cell, 6 runs (24 atoms, 320 k-points, spin-polarised): from 46 s (1 step) to 2.2 min (5 steps) on 16 vCPUs (AMD EPYC), summing to 9.1 min."]}}